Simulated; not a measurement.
{"formula": "Ag2TcO2F4", "space_group": "C2/m", "property": "effective masses", "method": {"name": "r²SCAN without spin–orbit coupling or phonons, as the bare bands' conductivity masses, averaged over each edge's carriers at 300 K", "program": "The DFT code and BoltzTraP2 26.3.1", "known_error": "We have no test on magnets, whose masses depend strongly on the functional."}, "notes": ["A carrier's mass is the harmonic mean over directions.", "The distance to the next band is the least at one k-point, among the states within 0.1 eV of the edge.", "A density-of-states mass is that of one band with both spins which would hold as many carriers.", "The moments are held in their order, which a real crystal may have lost at 300 K. Another order, even of nearly the same energy, can halve or double a heavy mass.", "Coordinates of k are in the reciprocal axes of the conventional cell.", "The remaining notes are on the crystal's structure and ground state.", "r²SCAN can choose the wrong magnetic order, or give one to a crystal that really has none."], "caution": "Some of these results are doubtful; see the notes after them.", "structure": {"cell": {"a": 5.367, "b": 9.766, "c": 4.897, "beta": 98.22}, "sites": [["Ag", "4h", 0.5, -0.1672, 0.5], ["Tc", "2a", 0, 0, 0], ["O", "4i", 0.2788, 0, 0.2402], ["F", "8j", 0.1415, 0.1421, 0.788]], "relaxed_in": "r²SCAN", "starting_structure": "a calculated one from the Alexandria database"}, "values": {"electron_mass_mₑ": 1.1, "electron_masses_by_direction_mₑ": {"at 6° from [101]": 0.52, "along b": 1.6, "along [10−1]": 3.9}, "electron_density_of_states_mass_mₑ": 0.86, "effective_density_of_conduction_states_at_300_K_per_cm3": 2e+19, "conduction_bottom_at": "zone-boundary point k = (0, 1, 0.5)", "distance_to_the_next_conduction_band_of_its_spin_eV": 0.44, "distance_to_the_conduction_bottom_of_the_other_spin_eV": 0.38, "hole_mass_mₑ": 1.7, "hole_masses_by_direction_mₑ": {"along [101]": 0.62, "along b": 9.1, "at 4° from [10−1]": 19}, "hole_density_of_states_mass_mₑ": 5.3, "effective_density_of_valence_states_at_300_K_per_cm3": 3e+20, "valence_top_at": "near k = (0.54, 0.04, −0.47)", "distance_to_the_next_valence_band_of_its_spin_eV": 0.35, "distance_to_the_valence_top_of_the_other_spin_eV": 0.05}, "ground_state": {"method": "r²SCAN", "program": "dft", "energy_above_hull_meV_per_atom": 27, "magnetic_order": "ferromagnetic", "kind_of_order_is_decided_in_this_method": false}, "notes_on_the_results": {"notes": ["HSE06 puts the valence top at zone-boundary point k = (0, 1, 0), so the holes' masses may differ from these.", "The gap of these bands, 0.89 eV, is well under HSE06's, 1.86, so their edges may be other states than the real ones, or have other shapes.", "The remaining notes are on the crystal's structure and ground state.", "The magnetic order is undecided, since the lowest states are too close to rank with confidence.", "The gap depends on the order: in r²SCAN and on the same k-points, another state, with opposed spins and no net moment, has a gap that is 0.13 eV wider.", "Without a U, the gap in r²SCAN of a compound with moments on an open d shell can be several times too narrow."]}, "run_times": {"this_property": ["r²SCAN single point with band energies, 6 runs (9 atoms, 336 k-points, spin-polarised): from 26 s (bands at 320 k-points) to 41 s (bands at 1 k-point) on 16 vCPUs (Intel Xeon), summing to 3.2 min.", "BoltzTraP2, band interpolation and Boltzmann transport (9 atoms, 6 bands, 776 irreducible k-points): 18 s on 4 vCPUs (Intel Xeon).", "Together these used 53 vCPU-minutes."]}}